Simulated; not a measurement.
{"formula": "MnAlGe", "space_group": "P4/nmm", "property": "orbital make-up of the electronic states", "method": {"name": "r²SCAN, with Löwdin's projections of the states", "program": "our DFT code", "known_error": "In our tests on 61 crystals, our DFT code and VASP agreed within 0.05 eV on a centre and 1 point on a share nine times in ten, but another choice of orbitals often changes a share by 10 to 60% of itself, and typically moves a centre by 0.1 eV, or by 0.3 for an early metal's d and 0.7 for a metal's p."}, "notes": ["Our DFT code projects the states on free atoms' orbitals, made orthogonal by Löwdin's method, and our own script averages over energy, so counts and shares are approximate.", "A shell's centre is the mean energy of the middle 80% of its filled states, over all its element's atoms, and its marks are the means around their 10% and 90% points. Its count includes its share of the bonds, so a formally empty shell has one too.", "Energies are from the Fermi level, and states are counted down to −12 eV, or −17 for Al 3p, Ge 4s and Ge 4p. A shell may have gaps between its marks, so its centre is a mean and needn't be a level. Weight in a distant band can pull a mark far out, and the centre too.", "Densities of states are of both spins, and are converged to about 5%, except beside narrow peaks and in dips. Those at the Fermi level are averaged over about 0.1 eV, so beside a steep edge they take in its tail.", "The rest of the states lies in shells that aren't named, such as most elements' outer s, or in no orbital, as between the atoms. Most metals' empty p shells aren't projected on, so their neighbours' counts and shares take in part of that weight.", "The remaining notes are on the crystal's structure and ground state.", "r²SCAN can give a metal moments that are too large, or that the real one lacks, and can choose the wrong order."], "structure": {"origin_choice": 2, "cell": {"a": 3.859, "c": 5.981}, "sites": [["Mn", "2a", 0.75, 0.25, 0], ["Al", "2c", 0.25, 0.25, 0.2997], ["Ge", "2c", 0.25, 0.25, 0.7182]], "relaxed_in": "r²SCAN", "starting_structure": "a measured one from the Crystallography Open Database"}, "values": {"filled_shells": {"Mn 3d": {"electrons_per_atom": 5.9, "centre_eV": -2.45, "lower_mark_eV": -4.7, "upper_mark_eV": -0.7}, "Al 3p": {"electrons_per_atom": 2.0, "centre_eV": -4.91, "lower_mark_eV": -10.6, "upper_mark_eV": -1.2}, "Ge 4s": {"electrons_per_atom": 1.3, "centre_eV": -9.46, "lower_mark_eV": -11.6, "upper_mark_eV": -4.2}, "Ge 4p": {"electrons_per_atom": 3.1, "centre_eV": -4.05, "lower_mark_eV": -7.2, "upper_mark_eV": -1.4}}, "states_at_the_fermi_level_per_eV_per_atom": 0.31, "mean_states_per_eV_per_atom_in_ranges_from_the_fermi_level": {"−1.5 to 0 eV": 0.45, "−0.3 to 0 eV": 0.31, "0 to 0.3 eV": 0.34, "0 to 1.5 eV": 0.49}, "shares_at_the_fermi_level_percent": {"Mn 3d": 66, "Ge 4p": 15, "Al 3p": 11, "Ge 4s": 2, "the rest": 6}, "states_at_the_fermi_level_per_eV_per_atom_of_its_element": {"Mn 3d": 0.6, "Al 3p": 0.1, "Ge 4s": 0.02, "Ge 4p": 0.14}}, "ground_state": {"method": "r²SCAN", "program": "our DFT code", "energy_above_hull_meV_per_atom": 20, "magnetic_order": "ferromagnetic"}, "notes_on_the_results": {"notes": ["Within 1.5 eV of the Fermi level the density of states, per eV and atom and averaged over about 0.1 eV, is highest (0.95) at the upper end of that range. Within 1.5 eV of the Fermi level it is lowest (0.29) at +0.05 eV."]}, "run_times": {"this_property": ["Our DFT code, r²SCAN single point with density of states (6 atoms, 486 k-points, 3,179-point k-mesh for the density of states, spin-polarised): 18 s on 16 vCPUs (Intel Xeon)."]}}